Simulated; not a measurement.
{"formula": "Sb2Se3", "space_group": "Pnma", "property": "point defect", "of": {"defect": "Er on Sb's site", "site": ["Sb", "4c", 0.0302, 0.25, 0.1709]}, "method": {"name": "HSE06 supercell at one k-point, with the atoms relaxed from where r²SCAN+rVV10 left them after a search in PBEsol, and corrected for its size, with r²SCAN+rVV10's changes of energy in a larger supercell of 120 atoms, with the 4f electrons of Er held in the core, as many as Er³⁺ has", "program": "VASP 6.6.1, with our DFT code for the band gap and the permittivities, and pydefect 0.10.1 for the correction", "known_error": "This sort of defect wasn't checked systematically, but donors' levels deeper than 0.1 eV were 0.3 eV from measured ones on average, and anion vacancies' 0.5 eV; any level at which the 4f shell of Er gains or loses an electron is missing, and so is any charge that needs one; those tests had no larger supercell and no relaxation in the hybrid."}, "notes": ["An electron that might trap itself beside it wasn't sought. An element's sites are numbered in the order in which the structure lists them.", "The remaining notes are on the crystal's structure and ground state.", "Without spin–orbit coupling, a narrow gap in r²SCAN+rVV10 of a compound of Sb, Te, Hg or Tl can be too wide as well as too narrow."], "caution": "Some of these results are doubtful; see the notes after them.", "values": {"stable_charges": null, "transition_levels": null}, "structure": {"cell": {"a": 12.011, "b": 3.989, "c": 11.603}, "sites": [["Sb", "4c", 0.0302, 0.25, 0.1709], ["Sb", "4c", 0.3552, 0.25, 0.9615], ["Se", "4c", 0.0531, 0.25, 0.6287], ["Se", "4c", 0.2104, 0.25, 0.306], ["Se", "4c", 0.3721, 0.25, 0.5542]], "relaxed_in": "r²SCAN+rVV10", "starting_structure": "a measured one from the Crystallography Open Database"}, "ground_state": {"method": "r²SCAN+rVV10", "program": "our DFT code", "energy_above_hull_meV_per_atom": 0, "magnetic_order": "none"}, "notes_on_the_results": {"notes": ["Charges from +2 to −2 were calculated, in a supercell of 60 atoms whose images lie 11.6 Å apart. There, at one mean-value k-point, away from Γ, VASP relaxed 57 defect structures with PBEsol, and then, with r²SCAN+rVV10, the best at each charge that the defect held. A relaxation stops, often at its first step in the second functional, once it is predicted to gain under 4 meV more in the first or 8 meV in the second, and that gain is counted. One that runs out of steps may have up to 50 meV left. The size correction (after Kumagai and Oba) uses a static permittivity of 13 to 111 by axis. Each of two sites of Sb had its own search through the charges. The numbers here are for the site Sb1, on which the defect costs least in r²SCAN+rVV10, to within 0.1 eV, in mid-gap.", "VASP then relaxed the perfect cell and five of the defect's structures in HSE06, on the same lattice but without dispersion forces. The perfect cell's atoms moved by up to 0.05 Å, which gained 0.25 eV, and the defect's structures were given the same moves beforehand. The valence-band top is the perfect cell's highest level, moved by r²SCAN's step from its k-point to the true top. The gap of 1.45 eV is HSE06's by our DFT code on r²SCAN's structure, plus the 0.04 eV by which relaxing widened it at the cell's k-point. These values leave out spin–orbit coupling, which narrows the ground state's gap by 0.08 eV.", "With r²SCAN+rVV10, VASP also relaxed the states that are stable or nearly so in a larger supercell, of 120 atoms whose images lie 16.7 Å apart, and corrected them likewise. That changed their energies by +0.02 eV at +2, −0.06 eV at +1, −0.05 eV at 0, −0.06 eV at −1 and −0.05 eV at −2. HSE06 wasn't run in that cell, and its energies at those charges are given the same changes.", "Its levels in HSE06 aren't settled, since not every run finished soundly.", "Counting from the valence-band top, the study from r²SCAN+rVV10's energies, in HSE06's gap of 1.41 eV on r²SCAN's structure, has (+2/0) at 0.25 eV; (0/−2) at 1.25 eV.", "These further numbers aren't settled. By HSE06's own states, at +2, +1, −1 and −2, (+2/+1) lies 0.64 eV above the valence-band top, (+1/−1) lies 0.58 eV below the conduction-band bottom and (−1/−2) lies 0.36 eV below the conduction-band bottom. The energy of so spread an electron depends on the cell. At its one k-point, the perfect crystal's lowest empty level lies 0.32 eV above the conduction-band bottom, and the electron gains up to 0.08 eV by exchange with itself. The energy of so spread a hole depends on the cell. At its one k-point, the perfect crystal's highest filled level lies 0.11 eV below the valence-band top, and the hole gains up to 0.08 eV by exchange with itself."]}, "run_times": {"this_property": ["Our DFT code, r²SCAN single point (20 atoms, 20 k-points): 16 s on 4 vCPUs (AMD EPYC).", "Our DFT code, r²SCAN single point (20 atoms, 84 k-points): 13 s on 16 vCPUs (AMD EPYC).", "Our DFT code, r²SCAN single point with band energies, 3 runs (20 atoms, 20 k-points): from 10 s (bands at 41 k-points) to 18 s (bands at 59 k-points) on 16 vCPUs (AMD EPYC), summing to 44 s.", "Our DFT code, r²SCAN single point with band energies (20 atoms, 32 k-points, bands at 4 k-points): 24 s on 4 vCPUs (AMD EPYC).", "Our DFT code, HSE06 single point with band energies (20 atoms, 32 k-points, bands at 4 k-points): 4.3 min on 32 vCPUs (AMD EPYC).", "Our DFT code, r²SCAN DFPT Γ-point phonons, permittivity and Born charges with their ground state (20 atoms, 40 k-points, 240-point k-mesh for the density and further k-points of its own for the field's response): 8.1 min on 16 vCPUs (AMD EPYC).", "Our DFT code, r²SCAN DFPT Γ-point phonons with their ground state (20 atoms, 162 k-points): 3.9 min on 16 vCPUs (AMD EPYC).", "pydefect, finite-size charge corrections, 67 runs: 2 to 4 s each on 4 vCPUs, summing to 3.1 min.", "Its runs, timed or not, include those on the perfect crystal, and the semilocal search for the defect's structures."]}}